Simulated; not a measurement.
{"material": "amorphous Si₀.₇Hf₀.₃O₁.₇₁N₀.₁₉ on AlGaAs₂", "family": "amorphous insulators on silicon, germanium and other cubic channels", "design": {"channel": "AlGaAs2", "host": "Si", "guest": "Hf", "share": 0.3, "nitrogen": 0.1}, "what": "one periodic stack of amorphous Si₀.₇Hf₀.₃O₁.₇₁N₀.₁₉ and AlGaAs₂(001), with two interfaces", "formula": "Al24Ga24Hf15As40N10O97Si35", "method": "A stack is periodic, with two abrupt interfaces on AlGaAs₂(001), and has no native oxide, interlayer, hydrogen or fixed charge. Both of the channel's faces end in Al and Ga. The insulator has just enough extra anions to take the electrons of the faces' cut bonds. The channel is an unstrained, ordered cell of eight atoms, and not a random alloy. The insulator was melted and quenched between the faces by the learned potential PET-MAD, with every mass set to 25 u, under restraints that keep the channel whole, its back bonds free of anions, the anions apart and the film unpolarised. Then r²SCAN relaxed it for up to about eight steps at one k-point, with the channel's inner planes held, and lined up the two sides by the potentials at their atoms. The insulator's edges are medians over 6 cells of the glass alone, which PET-MAD quenched and r²SCAN relaxed. They are from PBE0 with 1/ε∞ of exact exchange, in one snapshot of PET-MAD's zero-point and 300 K vibrations. The channel's edges are HSE06's at r²SCAN's lattice, with the valence edge raised as spin–orbit coupling raises r²SCAN's. The code is our DFT code, but for the channel's lattice and spin–orbit shift and the glass's ε∞, which are VASP's.", "check_against_measurements": {"summary": "This method failed its check, against internal photoemission from one group on 12 channels and photoemission from seven groups on silicon. Between channels, a change in the insulator's conduction edge over the channel's valence edge was 0.68 eV off (root mean square), where 0.5 was allowed and predicting no change gives 0.70. A change of insulator was 0.69 eV off for electrons, against 0.64, and 0.87 for holes, against 0.92. Without silica, both were about twice as far off as predicting no change. Against internal photoemission, the conduction edges of insulators other than silica lay 0.5 eV too low on silicon, on average, and 0.5 eV too high on germanium. Barriers for holes were 0.7 eV too high on average, and Al₂O₃'s and HfO₂'s on silicon 0.9 to 2.3 eV too high. Nine of the alloy channels weren't compared, SiGe among them. The channel's gap, which the barrier for electrons subtracts, is unchecked, as are the density, the permittivity and the bonds.", "properties": {}}, "caveats": ["The potential feels no long-range field, and it sets where the ions near the interface end up, and so the interface's dipole. Melting eight pairs again in r²SCAN moved their mean barriers by up to 0.7 eV, and the standard errors leave that out.", "A stack has a gap if r²SCAN gives it over 0.3 eV at its one k-point. The others are averaged in, and the mean is unsound if they are the majority.", "By our own rule, a cell is partly crystallised if its cations' strongest Bragg peak is over half a perfect crystal's. Glassy ones have 0.15 to 0.4 of it, and some lie between.", "The hybrid's gaps of these glasses can miss those of real films by about 2 eV either way. Silica's is 9.9 eV against a measured 8.9 (Afanas'ev and Stesmans, 2000)."], "this_stack": {"electron_barrier_ev": 2.588, "hole_barrier_ev": 3.268, "r2scan_gap_at_one_k_point_ev": 1.955}, "mean_of_all_stacks": {"electron_barrier_ev": 2.108, "hole_barrier_ev": 3.747, "percent_with_a_gap": 100.0}, "partly_crystallised": false, "strongest_bragg_peak_of_the_cations": 0.14, "mean_atom_of_the_channel_faces": {"bonds_to_insulator_anions": 2.0, "bonds_to_insulator_cations": 0.25, "bonds_along_the_face": 0.0, "share_with_under_four_bonds": 0.125}, "largest_force_left_ev_angstrom": 0.093, "quench_ps": 13.8, "structure_from_learned_potential": {"lattice_angstrom": [[11.347, 0.0, 0.0], [0.0, 11.347, 0.0], [0.0, 0.0, 32.911]], "sites_fractional": [["Al", 0.9455, 0.9496, 0.4275], ["Ga", 0.2224, 0.2495, 0.4318], ["Al", 0.0261, 0.5381, 0.4389], ["Ga", 0.2387, 0.751, 0.4301], ["Al", 0.5286, 0.0269, 0.4239], ["Ga", 0.7676, 0.2291, 0.4302], ["Al", 0.5415, 0.5275, 0.4334], ["Ga", 0.7482, 0.7418, 0.4223], ["As", 0.1137, 0.3866, 0.3905], ["As", 0.3678, 0.1304, 0.3899], ["As", 0.1163, 0.8751, 0.3879], ["As", 0.3799, 0.6233, 0.3921], ["As", 0.637, 0.3731, 0.3919], ["As", 0.8772, 0.1108, 0.3833], ["As", 0.6187, 0.8733, 0.3843], ["As", 0.8812, 0.6137, 0.3873], ["Al", 0.0003, 0.2523, 0.3454], ["Ga", 0.248, 0.9992, 0.3459], ["Al", 0.9987, 0.747, 0.3445], ["Ga", 0.2504, 0.5002, 0.347], ["Al", 0.5001, 0.2531, 0.3469], ["Ga", 0.7458, 0.9966, 0.3417], ["Al", 0.4921, 0.7457, 0.3443], ["Ga", 0.7527, 0.4947, 0.3449], ["As", 0.1246, 0.125, 0.3017], ["As", 0.3754, 0.375, 0.3017], ["As", 0.1246, 0.625, 0.3017], ["As", 0.3754, 0.875, 0.3017], ["As", 0.6246, 0.125, 0.3017], ["As", 0.8754, 0.375, 0.3017], ["As", 0.6246, 0.625, 0.3017], ["As", 0.8754, 0.875, 0.3017], ["Al", 0.0, 0.0, 0.2586], ["Ga", 0.25, 0.25, 0.2586], ["Al", 0.0, 0.5, 0.2586], ["Ga", 0.25, 0.75, 0.2586], ["Al", 0.5, 0.0, 0.2586], ["Ga", 0.75, 0.25, 0.2586], ["Al", 0.5, 0.5, 0.2586], ["Ga", 0.75, 0.75, 0.2586], ["As", 0.1246, 0.375, 0.2155], ["As", 0.3754, 0.125, 0.2155], ["As", 0.1246, 0.875, 0.2155], ["As", 0.3754, 0.625, 0.2155], ["As", 0.6246, 0.375, 0.2155], ["As", 0.8754, 0.125, 0.2155], ["As", 0.6246, 0.875, 0.2155], ["As", 0.8754, 0.625, 0.2155], ["Al", 0.0, 0.25, 0.1724], ["Ga", 0.25, 0.0, 0.1724], ["Al", 0.0, 0.75, 0.1724], ["Ga", 0.25, 0.5, 0.1724], ["Al", 0.5, 0.25, 0.1724], ["Ga", 0.75, 0.0, 0.1724], ["Al", 0.5, 0.75, 0.1724], ["Ga", 0.75, 0.5, 0.1724], ["As", 0.1246, 0.125, 0.1293], ["As", 0.3754, 0.375, 0.1293], ["As", 0.1246, 0.625, 0.1293], ["As", 0.3754, 0.875, 0.1293], ["As", 0.6246, 0.125, 0.1293], ["As", 0.8754, 0.375, 0.1293], ["As", 0.6246, 0.625, 0.1293], ["As", 0.8754, 0.875, 0.1293], ["Al", 0.9955, 0.0088, 0.0848], ["Ga", 0.2534, 0.2495, 0.0844], ["Al", 0.003, 0.4968, 0.0864], ["Ga", 0.2513, 0.7485, 0.0854], ["Al", 0.5041, 0.9951, 0.0879], ["Ga", 0.7516, 0.2476, 0.0836], ["Al", 0.496, 0.502, 0.0823], ["Ga", 0.7394, 0.7543, 0.0868], ["As", 0.1214, 0.3683, 0.04], ["As", 0.4053, 0.1334, 0.0449], ["As", 0.1212, 0.8755, 0.0446], ["As", 0.3669, 0.628, 0.0366], ["As", 0.6195, 0.3695, 0.0363], ["As", 0.8786, 0.1331, 0.037], ["As", 0.603, 0.8631, 0.0414], ["As", 0.8826, 0.642, 0.0499], ["Al", 0.9773, 0.2905, 0.9887], ["Ga", 0.2602, 0.0073, 0.0162], ["Al", 0.993, 0.7662, 0.9962], ["Ga", 0.201, 0.5329, 0.9997], ["Al", 0.5384, 0.2157, 0.985], ["Ga", 0.739, 0.9882, 0.005], ["Al", 0.4683, 0.7603, 0.986], ["Ga", 0.7833, 0.4898, 0.0154], ["Hf", 0.6786, 0.0246, 0.588], ["O", 0.1947, 0.2699, 0.7947], ["Si", 0.3313, 0.4409, 0.6535], ["Si", 0.4982, 0.0661, 0.7039], ["O", 0.3854, 0.0356, 0.9196], ["Hf", 0.8216, 0.8145, 0.9313], ["O", 0.5268, 0.945, 0.5941], ["O", 0.5424, 0.3055, 0.6042], ["O", 0.7293, 0.5663, 0.5361], ["Si", 0.5855, 0.4531, 0.7019], ["Si", 0.6958, 0.8757, 0.6843], ["Si", 0.8264, 0.4589, 0.65], ["Si", 0.5419, 0.7728, 0.7985], ["N", 0.0673, 0.619, 0.9832], ["Hf", 0.3346, 0.2816, 0.828], ["O", 0.1635, 0.71, 0.8904], ["O", 0.2207, 0.5036, 0.6743], ["O", 0.5098, 0.1357, 0.7463], ["O", 0.021, 0.4779, 0.7909], ["Si", 0.8723, 0.8725, 0.6124], ["O", 0.1781, 0.0734, 0.6491], ["O", 0.9875, 0.9221, 0.6326], ["O", 0.4989, 0.4622, 0.4786], ["O", 0.3332, 0.3833, 0.8807], ["Si", 0.9863, 0.1588, 0.4846], ["Hf", 0.0281, 0.3157, 0.808], ["O", 0.8736, 0.7343, 0.6037], ["O", 0.4694, 0.7805, 0.5073], ["Hf", 0.4814, 0.0009, 0.8594], ["O", 0.1589, 0.2214, 0.5862], ["O", 0.5234, 0.7936, 0.7493], ["O", 0.5076, 0.5746, 0.5574], ["O", 0.0229, 0.2472, 0.9413], ["O", 0.3999, 0.7057, 0.6964], ["O", 0.7161, 0.8045, 0.8823], ["O", 0.093, 0.3344, 0.8665], ["O", 0.6473, 0.0847, 0.5324], ["O", 0.7797, 0.4639, 0.602], ["N", 0.4118, 0.256, 0.9496], ["Hf", 0.6275, 0.4289, 0.5727], ["O", 0.8329, 0.0529, 0.8312], ["Hf", 0.8681, 0.4531, 0.5382], ["O", 0.6116, 0.3409, 0.7307], ["Si", 0.5707, 0.2509, 0.7665], ["O", 0.0028, 0.1481, 0.5332], ["O", 0.8682, 0.2849, 0.8338], ["Si", 0.9358, 0.0904, 0.731], ["Si", 0.3209, 0.9044, 0.9212], ["O", 0.351, 0.5132, 0.6106], ["Hf", 0.0988, 0.6341, 0.5206], ["Si", 0.9134, 0.0157, 0.8699], ["Si", 0.5329, 0.697, 0.7117], ["O", 0.8611, 0.3231, 0.6602], ["Si", 0.4485, 0.2252, 0.6291], ["N", 0.9451, 0.5491, 0.6545], ["O", 0.095, 0.7079, 0.6306], ["O", 0.797, 0.8738, 0.7178], ["O", 0.8838, 0.1123, 0.6871], ["O", 0.9945, 0.5785, 0.5684], ["O", 0.6999, 0.4774, 0.6733], ["O", 0.9448, 0.0207, 0.4764], ["O", 0.1832, 0.9252, 0.9113], ["O", 0.9794, 0.5139, 0.4906], ["O", 0.8797, 0.2494, 0.4714], ["N", 0.9723, 0.8705, 0.8678], ["Si", 0.8543, 0.189, 0.6459], ["Hf", 0.1569, 0.897, 0.644], ["Si", 0.2425, 0.1755, 0.6225], ["O", 0.0079, 0.8183, 0.9431], ["Si", 0.9662, 0.5523, 0.9526], ["Si", 0.9516, 0.7634, 0.8277], ["O", 0.6355, 0.1269, 0.4503], ["O", 0.463, 0.4451, 0.6762], ["O", 0.3758, 0.8559, 0.8781], ["O", 0.6108, 0.9824, 0.6947], ["Hf", 0.3264, 0.834, 0.7309], ["O", 0.1709, 0.6005, 0.7473], ["O", 0.4885, 0.2348, 0.5014], ["O", 0.2941, 0.8649, 0.4658], ["O", 0.9004, 0.4309, 0.9767], ["Si", 0.3676, 0.53, 0.563], ["O", 0.6754, 0.9122, 0.9495], ["Hf", 0.2844, 0.7313, 0.836], ["O", 0.1856, 0.8077, 0.6951], ["O", 0.8537, 0.6405, 0.9444], ["O", 0.2248, 0.0956, 0.9723], ["O", 0.3543, 0.8503, 0.9649], ["O", 0.7253, 0.344, 0.5354], ["O", 0.3704, 0.6174, 0.888], ["Si", 0.9768, 0.6374, 0.6145], ["Si", 0.4137, 0.358, 0.4961], ["N", 0.663, 0.1272, 0.969], ["O", 0.3831, 0.1214, 0.8373], ["O", 0.4853, 0.0026, 0.477], ["O", 0.5291, 0.6908, 0.9445], ["O", 0.222, 0.1903, 0.9022], ["N", 0.3181, 0.293, 0.6437], ["Si", 0.3879, 0.9774, 0.5869], ["O", 0.8353, 0.9464, 0.571], ["N", 0.3723, 0.1192, 0.6019], ["Si", 0.3938, 0.8948, 0.4984], ["Hf", 0.1016, 0.6267, 0.6913], ["O", 0.2682, 0.4639, 0.9467], ["O", 0.856, 0.6641, 0.8456], ["O", 0.9951, 0.9638, 0.7348], ["Si", 0.0839, 0.8258, 0.902], ["O", 0.4757, 0.3153, 0.7954], ["Hf", 0.8744, 0.8712, 0.509], ["O", 0.3825, 0.9828, 0.7064], ["O", 0.3792, 0.3989, 0.5419], ["O", 0.0186, 0.1124, 0.8747], ["Si", 0.5047, 0.6015, 0.907], ["Si", 0.3848, 0.3892, 0.9282], ["O", 0.976, 0.3493, 0.5664], ["Hf", 0.6099, 0.6768, 0.5135], ["O", 0.0199, 0.7851, 0.523], ["O", 0.7158, 0.8075, 0.5208], ["O", 0.6181, 0.6015, 0.8756], ["O", 0.574, 0.572, 0.7292], ["N", 0.9262, 0.1843, 0.7681], ["O", 0.831, 0.0158, 0.9117], ["O", 0.7316, 0.1471, 0.6255], ["O", 0.262, 0.6041, 0.5415], ["O", 0.9746, 0.7264, 0.7194], ["O", 0.4396, 0.6868, 0.8137], ["Si", 0.7143, 0.6902, 0.8535], ["Si", 0.0819, 0.2228, 0.8982], ["O", 0.6668, 0.7121, 0.8075], ["O", 0.2953, 0.8886, 0.6084], ["Si", 0.5669, 0.1202, 0.4951], ["O", 0.6853, 0.198, 0.7905], ["O", 0.8551, 0.8564, 0.9919], ["O", 0.9523, 0.1594, 0.6121], ["O", 0.2218, 0.5464, 0.8272], ["O", 0.6296, 0.7506, 0.6802], ["O", 0.0336, 0.5102, 0.9121], ["O", 0.5093, 0.1624, 0.6679], ["O", 0.8895, 0.8291, 0.7888], ["O", 0.1056, 0.1738, 0.4596], ["O", 0.6163, 0.0709, 0.8871], ["Si", 0.1159, 0.5855, 0.7922], ["Hf", 0.1955, 0.5217, 0.8902], ["Si", 0.9186, 0.837, 0.741], ["O", 0.302, 0.3381, 0.4683], ["O", 0.7501, 0.904, 0.6382], ["Si", 0.0221, 0.22, 0.575], ["O", 0.5028, 0.4681, 0.9278], ["O", 0.6359, 0.6428, 0.4521], ["O", 0.5404, 0.9058, 0.8155], ["O", 0.3559, 0.9665, 0.5382], ["Si", 0.8188, 0.1791, 0.8065], ["N", 0.855, 0.8343, 0.4496], ["Si", 0.6878, 0.0433, 0.928], ["N", 0.0836, 0.7142, 0.8141], ["O", 0.2858, 0.8413, 0.7885], ["O", 0.1352, 0.6414, 0.4573], ["Si", 0.3096, 0.1501, 0.9384]]}, "structure_after_r2scan": {"lattice_angstrom": [[11.347, 0.0, 0.0], [0.0, 11.347, 0.0], [0.0, 0.0, 32.911]], "sites_fractional": [["Al", 0.95, 0.9498, 0.4277], ["Ga", 0.2241, 0.2513, 0.4328], ["Al", 0.0282, 0.538, 0.4392], ["Ga", 0.242, 0.7503, 0.4312], ["Al", 0.5294, 0.0289, 0.4245], ["Ga", 0.7699, 0.2305, 0.4315], ["Al", 0.5436, 0.5275, 0.4338], ["Ga", 0.7516, 0.743, 0.4229], ["As", 0.1147, 0.3864, 0.3908], ["As", 0.3682, 0.1313, 0.3906], ["As", 0.12, 0.8746, 0.3885], ["As", 0.3817, 0.6231, 0.3928], ["As", 0.6389, 0.3726, 0.3926], ["As", 0.8777, 0.1112, 0.3841], ["As", 0.6197, 0.874, 0.3856], ["As", 0.8824, 0.6133, 0.3877], ["Al", 0.0007, 0.2525, 0.3455], ["Ga", 0.2492, 0.9999, 0.3458], ["Al", 0.9998, 0.7475, 0.3447], ["Ga", 0.2511, 0.5007, 0.347], ["Al", 0.5005, 0.2529, 0.347], ["Ga", 0.7459, 0.9969, 0.3421], ["Al", 0.4933, 0.7467, 0.3447], ["Ga", 0.7532, 0.4951, 0.3448], ["As", 0.1246, 0.125, 0.3017], ["As", 0.3754, 0.375, 0.3017], ["As", 0.1246, 0.625, 0.3017], ["As", 0.3754, 0.875, 0.3017], ["As", 0.6246, 0.125, 0.3017], ["As", 0.8754, 0.375, 0.3017], ["As", 0.6246, 0.625, 0.3017], ["As", 0.8754, 0.875, 0.3017], ["Al", 0.0, 0.0, 0.2586], ["Ga", 0.25, 0.25, 0.2586], ["Al", 0.0, 0.5, 0.2586], ["Ga", 0.25, 0.75, 0.2586], ["Al", 0.5, 0.0, 0.2586], ["Ga", 0.75, 0.25, 0.2586], ["Al", 0.5, 0.5, 0.2586], ["Ga", 0.75, 0.75, 0.2586], ["As", 0.1246, 0.375, 0.2155], ["As", 0.3754, 0.125, 0.2155], ["As", 0.1246, 0.875, 0.2155], ["As", 0.3754, 0.625, 0.2155], ["As", 0.6246, 0.375, 0.2155], ["As", 0.8754, 0.125, 0.2155], ["As", 0.6246, 0.875, 0.2155], ["As", 0.8754, 0.625, 0.2155], ["Al", 0.0, 0.25, 0.1724], ["Ga", 0.25, 0.0, 0.1724], ["Al", 0.0, 0.75, 0.1724], ["Ga", 0.25, 0.5, 0.1724], ["Al", 0.5, 0.25, 0.1724], ["Ga", 0.75, 0.0, 0.1724], ["Al", 0.5, 0.75, 0.1724], ["Ga", 0.75, 0.5, 0.1724], ["As", 0.1246, 0.125, 0.1293], ["As", 0.3754, 0.375, 0.1293], ["As", 0.1246, 0.625, 0.1293], ["As", 0.3754, 0.875, 0.1293], ["As", 0.6246, 0.125, 0.1293], ["As", 0.8754, 0.375, 0.1293], ["As", 0.6246, 0.625, 0.1293], ["As", 0.8754, 0.875, 0.1293], ["Al", 0.997, 0.0082, 0.0849], ["Ga", 0.2538, 0.2489, 0.0848], ["Al", 0.0036, 0.496, 0.0864], ["Ga", 0.2522, 0.7482, 0.0859], ["Al", 0.5043, 0.995, 0.0879], ["Ga", 0.7523, 0.2485, 0.0838], ["Al", 0.497, 0.5019, 0.0825], ["Ga", 0.7395, 0.7546, 0.0873], ["As", 0.1234, 0.3683, 0.0404], ["As", 0.4082, 0.1368, 0.0456], ["As", 0.1238, 0.8755, 0.0451], ["As", 0.3688, 0.6284, 0.0373], ["As", 0.6216, 0.3713, 0.0367], ["As", 0.881, 0.1343, 0.0376], ["As", 0.6047, 0.8631, 0.0417], ["As", 0.8835, 0.6438, 0.0507], ["Al", 0.9785, 0.2905, 0.9901], ["Ga", 0.2662, 0.0057, 0.0174], ["Al", 0.9954, 0.7662, 0.9974], ["Ga", 0.2033, 0.5336, 0.0009], ["Al", 0.5417, 0.2179, 0.9858], ["Ga", 0.7412, 0.9905, 0.0061], ["Al", 0.4696, 0.7627, 0.9877], ["Ga", 0.7832, 0.4949, 0.0148], ["Hf", 0.6819, 0.0275, 0.5888], ["O", 0.1992, 0.2712, 0.7967], ["Si", 0.3341, 0.4426, 0.654], ["Si", 0.5041, 0.07, 0.7053], ["O", 0.3864, 0.038, 0.9215], ["Hf", 0.8235, 0.815, 0.9335], ["O", 0.5327, 0.9453, 0.5967], ["O", 0.5458, 0.3073, 0.6052], ["O", 0.732, 0.5637, 0.5371], ["Si", 0.5893, 0.4571, 0.7019], ["Si", 0.698, 0.8777, 0.685], ["Si", 0.8308, 0.4605, 0.6507], ["Si", 0.5443, 0.7755, 0.8002], ["N", 0.0699, 0.6195, 0.9853], ["Hf", 0.3416, 0.289, 0.8282], ["O", 0.166, 0.7123, 0.8918], ["O", 0.2249, 0.5051, 0.676], ["O", 0.5181, 0.1398, 0.7476], ["O", 0.0268, 0.4784, 0.7915], ["Si", 0.8752, 0.8733, 0.6127], ["O", 0.1826, 0.074, 0.6508], ["O", 0.9915, 0.9241, 0.6318], ["O", 0.5028, 0.464, 0.4798], ["O", 0.339, 0.3849, 0.8816], ["Si", 0.9884, 0.1587, 0.4859], ["Hf", 0.0333, 0.3173, 0.8096], ["O", 0.8781, 0.7346, 0.6049], ["O", 0.4768, 0.7824, 0.5083], ["Hf", 0.4823, 0.0048, 0.8615], ["O", 0.1628, 0.2164, 0.5864], ["O", 0.5256, 0.7954, 0.751], ["O", 0.5102, 0.5746, 0.5583], ["O", 0.0233, 0.2479, 0.9427], ["O", 0.3993, 0.709, 0.6985], ["O", 0.7182, 0.8068, 0.8842], ["O", 0.0959, 0.3378, 0.8684], ["O", 0.6439, 0.0859, 0.5337], ["O", 0.7859, 0.462, 0.6027], ["N", 0.4135, 0.2583, 0.9515], ["Hf", 0.6325, 0.4302, 0.5734], ["O", 0.8345, 0.056, 0.8328], ["Hf", 0.8725, 0.4517, 0.5385], ["O", 0.6173, 0.3456, 0.7308], ["Si", 0.5776, 0.2568, 0.767], ["O", 0.0015, 0.1438, 0.5347], ["O", 0.874, 0.287, 0.8357], ["Si", 0.9395, 0.0914, 0.7325], ["Si", 0.3219, 0.9066, 0.9231], ["O", 0.3518, 0.5146, 0.6112], ["Hf", 0.1022, 0.6343, 0.5207], ["Si", 0.9162, 0.0181, 0.8711], ["Si", 0.5331, 0.7002, 0.7128], ["O", 0.8632, 0.3248, 0.6627], ["Si", 0.4518, 0.2269, 0.63], ["N", 0.9501, 0.5502, 0.6552], ["O", 0.0997, 0.7099, 0.6318], ["O", 0.7973, 0.8696, 0.7191], ["O", 0.889, 0.1138, 0.6885], ["O", 0.0, 0.5785, 0.5693], ["O", 0.704, 0.4828, 0.6736], ["O", 0.9474, 0.0214, 0.4764], ["O", 0.1842, 0.9275, 0.9134], ["O", 0.9816, 0.5148, 0.4911], ["O", 0.8814, 0.2498, 0.4732], ["N", 0.976, 0.8737, 0.8687], ["Si", 0.8577, 0.1913, 0.6474], ["Hf", 0.1604, 0.8983, 0.6446], ["Si", 0.2464, 0.1753, 0.6234], ["O", 0.0097, 0.817, 0.9441], ["Si", 0.969, 0.5529, 0.9546], ["Si", 0.9535, 0.7644, 0.8291], ["O", 0.6361, 0.1274, 0.4513], ["O", 0.4666, 0.4474, 0.6764], ["O", 0.377, 0.8584, 0.88], ["O", 0.6173, 0.9871, 0.6963], ["Hf", 0.3284, 0.8387, 0.7328], ["O", 0.1766, 0.6055, 0.7488], ["O", 0.4872, 0.2358, 0.5018], ["O", 0.2945, 0.8615, 0.4684], ["O", 0.9036, 0.4315, 0.9786], ["Si", 0.3703, 0.5311, 0.5635], ["O", 0.6799, 0.9149, 0.9512], ["Hf", 0.2889, 0.733, 0.8379], ["O", 0.1875, 0.8134, 0.6968], ["O", 0.8549, 0.6406, 0.9476], ["O", 0.2266, 0.0982, 0.9748], ["O", 0.3551, 0.8541, 0.9672], ["O", 0.7298, 0.3417, 0.5371], ["O", 0.3733, 0.6197, 0.8898], ["Si", 0.9824, 0.6378, 0.6152], ["Si", 0.4148, 0.3605, 0.4965], ["N", 0.667, 0.1301, 0.9706], ["O", 0.3904, 0.1303, 0.8395], ["O", 0.4842, 0.0041, 0.4776], ["O", 0.5312, 0.694, 0.9463], ["O", 0.2233, 0.1928, 0.9045], ["N", 0.3207, 0.2944, 0.6443], ["Si", 0.3938, 0.9769, 0.5886], ["O", 0.8354, 0.9459, 0.5714], ["N", 0.3767, 0.1186, 0.6037], ["Si", 0.397, 0.8943, 0.4997], ["Hf", 0.1071, 0.6309, 0.6926], ["O", 0.2697, 0.4644, 0.9474], ["O", 0.8584, 0.6664, 0.848], ["O", 0.9943, 0.9628, 0.7366], ["Si", 0.0858, 0.8279, 0.9032], ["O", 0.482, 0.3223, 0.7955], ["Hf", 0.8798, 0.8715, 0.5089], ["O", 0.3887, 0.9865, 0.7091], ["O", 0.3788, 0.4002, 0.5422], ["O", 0.0217, 0.1148, 0.8758], ["Si", 0.5071, 0.6035, 0.909], ["Si", 0.3874, 0.3907, 0.9294], ["O", 0.983, 0.349, 0.5661], ["Hf", 0.6139, 0.6745, 0.5134], ["O", 0.0247, 0.7855, 0.5241], ["O", 0.7237, 0.8024, 0.5201], ["O", 0.6212, 0.6033, 0.8778], ["O", 0.5759, 0.575, 0.7296], ["N", 0.9316, 0.1844, 0.77], ["O", 0.835, 0.0183, 0.9132], ["O", 0.7352, 0.1482, 0.6272], ["O", 0.2654, 0.6068, 0.5421], ["O", 0.9783, 0.7253, 0.7216], ["O", 0.4431, 0.6879, 0.8155], ["Si", 0.7165, 0.6925, 0.8555], ["Si", 0.0839, 0.2251, 0.8998], ["O", 0.6693, 0.7154, 0.8096], ["O", 0.3011, 0.8888, 0.6106], ["Si", 0.5659, 0.1214, 0.4957], ["O", 0.6913, 0.2063, 0.7919], ["O", 0.8585, 0.8574, 0.9937], ["O", 0.9563, 0.1639, 0.6138], ["O", 0.2262, 0.5483, 0.8284], ["O", 0.6269, 0.7554, 0.6807], ["O", 0.0355, 0.5124, 0.9138], ["O", 0.5121, 0.1663, 0.6694], ["O", 0.8894, 0.8281, 0.7903], ["O", 0.1096, 0.1775, 0.4625], ["O", 0.6188, 0.0709, 0.8889], ["Si", 0.1201, 0.5874, 0.7934], ["Hf", 0.1969, 0.5226, 0.8914], ["Si", 0.9189, 0.8356, 0.7424], ["O", 0.3037, 0.3444, 0.4681], ["O", 0.7553, 0.9052, 0.6396], ["Si", 0.0257, 0.219, 0.5755], ["O", 0.5048, 0.4707, 0.9301], ["O", 0.6392, 0.6418, 0.4525], ["O", 0.5401, 0.9077, 0.8178], ["O", 0.3615, 0.9649, 0.5401], ["Si", 0.8237, 0.1826, 0.8081], ["N", 0.8615, 0.833, 0.4498], ["Si", 0.6922, 0.0459, 0.9297], ["N", 0.0849, 0.7135, 0.8162], ["O", 0.2892, 0.8438, 0.7906], ["O", 0.1377, 0.6401, 0.4576], ["Si", 0.3108, 0.1529, 0.9406]]}, "definitions": "The barrier for holes is the channel's valence edge less the insulator's, and that for electrons is the insulator's conduction edge less the channel's. By our own rule, the glass's valence edge passes over one filled level for every 20 anions, which in oxides usually puts it 0.2 to 0.7 eV under the highest, and with nitrogen can put it further. Its conduction edge passes over up to as many empty levels that are spread over fewer than ten atoms.", "run_times": ["r²SCAN and HSE06 on the channel's crystal in our DFT code (8 atoms): 41 s on 16 vCPUs (AMD EPYC).", "melt, quench and vibrations of the glass with PET-MAD, 6 runs (116 atoms): 943 to 2,788 s each on 4 vCPUs (AMD EPYC, Intel Xeon).", "r²SCAN relaxation of the glass in our DFT code, 6 runs (116 atoms): 164 to 532 s each on 16 vCPUs (AMD EPYC, Intel Xeon).", "levels of the glass in our DFT code, once with HSE06 and twice with dielectric-dependent PBE0, 6 runs (116 atoms): 365 to 622 s each on 16 vCPUs (AMD EPYC, Intel Xeon).", "melt and quench of the insulator on the channel with PET-MAD, 10 runs (245 atoms): 587 to 1,393 s each on 16 vCPUs (AMD EPYC, Intel Xeon).", "r²SCAN relaxation of the stack in our DFT code, 10 runs (245 atoms): 285 to 604 s each on 16 vCPUs (Intel Xeon)."]}